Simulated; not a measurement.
{"formula": "Rb2BaMgBi2", "space_group": "Pmc2_1", "property": "orbital make-up of the electronic states", "method": {"name": "r²SCAN+rVV10, with Löwdin's projections of the states", "program": "our DFT code", "known_error": "In our tests on 61 crystals, our DFT code and VASP agreed within 0.05 eV on a centre and 1 point on a share nine times in ten, but another choice of orbitals often changes a share by 10 to 60% of itself, and typically moves a centre by 0.1 eV, or by 0.3 for an early metal's d and 0.7 for a metal's p."}, "notes": ["Our DFT code projects the states on free atoms' orbitals, made orthogonal by Löwdin's method, and our own script averages over energy, so counts and shares are approximate.", "A shell's centre is the mean energy of the middle 80% of its filled states, over all its element's atoms, and its marks are the means around their 10% and 90% points. Its count includes its share of the bonds, so a formally empty shell has one too.", "Energies are from the valence-band top, and states are counted down to −17 eV. A shell may have gaps between its marks, so its centre is a mean and needn't be a level. Weight in a distant band can pull a mark far out, and the centre too.", "The shares of the highest filled and the lowest empty state are means over any states that are degenerate with them. Those within 0.3 eV can differ, since a flatter band nearby can outweigh that state.", "The empty d shell of Ba is projected on for the shares, and not for the counts.", "The d shell of Ba is wide enough to take in part of the neighbours' states, so its weight in the filled states can be too high.", "These states are calculated without spin–orbit coupling, which would split Ba 5p, Bi 6p and Rb 4p, and could mix or swap the make-up of the band edges.", "The remaining notes are on the crystal's structure and ground state.", "Without spin–orbit coupling, the gap in r²SCAN+rVV10 of a compound of Pb, Bi or Po can be far wider than the real one, as it is in PbTe and Bi₂Te₃.", "With spin–orbit coupling a gap in r²SCAN+rVV10 is usually too narrow, so it needn't be nearer the real one than the gap without."], "caution": "Some of these results are doubtful; see the notes after them.", "values": {"filled_shells": {"Rb 4p": {"electrons_per_atom": 6.0, "centre_eV": -12.41, "lower_mark_eV": -12.8, "upper_mark_eV": -12.1}, "Ba 5p": {"electrons_per_atom": 6.0, "centre_eV": -13.46, "lower_mark_eV": -13.6, "upper_mark_eV": -13.2}, "Bi 6s": {"electrons_per_atom": 1.8, "centre_eV": -9.65, "lower_mark_eV": -10.0, "upper_mark_eV": -9.3}, "Bi 6p": {"electrons_per_atom": 4.8, "centre_eV": -1.08, "lower_mark_eV": -2.5, "upper_mark_eV": -0.4}}, "shares_within_0.3_eV_of_the_valence_band_top_percent": {"Bi 6p": 86, "Ba 5d": 8, "the rest": 6}, "shares_within_0.3_eV_of_the_conduction_band_bottom_percent": {"Bi 6p": 17, "Bi 6s": 16, "Ba 5d": 8, "the rest": 59}, "shares_of_the_highest_filled_state_percent": {"Bi 6p": 88, "Ba 5d": 7, "Bi 6s": 1, "the rest": 5}, "shares_of_the_lowest_empty_state_percent": {"Bi 6s": 20, "Bi 6p": 8, "Ba 5d": 5, "the rest": 67}}, "structure": {"cell": {"a": 5.244, "b": 10.307, "c": 8.667}, "sites": [["Rb", "2a", 0, 0.1582, 0], ["Rb", "2b", 0.5, 0.0756, 0.3126], ["Ba", "2a", 0, 0.4528, 0.3279], ["Mg", "2b", 0.5, 0.3277, 0.6764], ["Bi", "2a", 0, 0.1928, 0.5926], ["Bi", "2b", 0.5, 0.3938, 0.0384]], "relaxed_in": "r²SCAN+rVV10", "starting_structure": "a calculated one from the Alexandria database"}, "ground_state": {"method": "r²SCAN+rVV10", "program": "our DFT code", "energy_above_hull_meV_per_atom": 22, "magnetic_order": "none"}, "notes_on_the_results": {"notes": ["The highest energy at which Rb 4p holds most of the states is −12.05 eV, and the next band begins 2.00 eV above that. The highest energy at which Ba 5p holds most of the states is −13.25 eV, and the next band begins 0.35 eV above that.", "At the conduction-band bottom the band is so light that few k-points lie near it, so the shares within 0.3 eV of it may be off by 10 points.", "The rest of the states lies in shells that aren't named, such as most elements' outer s, or in no orbital, as between the atoms. At the conduction-band bottom it is so large that the named shells are a poor description. Most metals' empty p shells aren't projected on, so their neighbours' counts and shares take in part of that weight."]}, "run_times": {"this_property": ["Our DFT code, r²SCAN+rVV10 single point with density of states, 2 runs (12 atoms, 72 k-points, 462-point k-mesh for the density of states): 36 to 85 s each on 16 vCPUs (AMD EPYC).", "Of these, the runs added for the analysis of the shells (methods run: r²SCAN+rVV10) used 23 vCPU-minutes.", "Of these, the runs added for the analysis of the band edges (methods run: r²SCAN+rVV10) used 9.6 vCPU-minutes.", "A calculation may also rest on runs that weren't added for it."]}}